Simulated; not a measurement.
{"formula": "YF3", "space_group": "Pnma", "property": "a dopant's or impurity's charge states, levels and formation energy", "of": {"defect": "Ag on Y's site"}, "series": ["Guests on Y's site in YF3 (Pnma)", "Ag on Y's site in different crystals"], "results": {"r²SCAN": {"method": {"name": "r²SCAN supercell at one k-point, searched from several starting structures in PBEsol, corrected for its size, and set against HSE06's band edges", "program": "VASP 6.6.1 for the supercells and the alignment of the band edges, and our DFT code for the host's permittivities, gap in HSE06 and competing phases, with our own scripts for the search, the relaxations and the size correction", "known_error": "As it's run here, against 33 measured levels of 4d and 5d metals on a site (21 in Si or Ge), this method was 0.18 eV off on average, or 14% of the gap (35% at worst), and mostly too high, where guessing mid-gap is 26% off. Any that it didn't find in the gap (5) count as at its edge. That passed our mark. The tests of the method as it's run here weren't blind: the calculation, and our rules for which values count, were refined after results on those cases had been seen, though nothing was fitted to them. Formation energies were checked only for 8 interstitial 3d metals in Si, and were 0.43 eV (16%) from measured ones on average, and mostly too low.", "formation_energies": "They are VASP's, and aren't shifted to our DFT code's, since no repeat in that code gave one. Only one of the host's elements is set by our DFT code's formation energy of the host. VASP's PAW files here are lighter, and on 247 binary compounds such files' formation energies differed from our DFT code's by 2% on average, but by up to 0.6 eV an ion in oxides."}, "values": {"stable_charges": null, "transition_levels": null, "formation_energy_with_fermi_level_at_valence_band_top_eV": null, "formation_energy_with_fermi_level_in_mid_gap_eV": null}}, "HSE06": {"method": {"name": "HSE06 supercell at one k-point, with the atoms relaxed from where r²SCAN left them after a search in PBEsol, and also from where the other hybrid did, and corrected for its size", "program": "Our DFT code, after the semilocal runs in VASP 6.6.1, with our own scripts for the search, the relaxations and the size correction", "known_error": "As it's run here, against 33 measured levels of 4d and 5d metals on a site (21 in Si or Ge), this method was 0.12 eV off on average, or 10% of the gap (32% at worst), and mostly too high, where guessing mid-gap is 26% off. Any that it didn't find in the gap (6) count as at its edge. That passed our mark. The tests of the method as it's run here weren't blind: the calculation, and our rules for which values count, were refined after results on those cases had been seen, though nothing was fitted to them."}, "values": {"stable_charges": null, "transition_levels": null}}, "DD-RSH-CAM": {"method": {"name": "DD-RSH-CAM supercell at one k-point, with the atoms relaxed from where r²SCAN left them after a search in PBEsol, and also from where the other hybrid did, and corrected for its size", "program": "Our DFT code, after the semilocal runs in VASP 6.6.1, with our own scripts for the search, the relaxations and the size correction", "known_error": "As it's run here, against 31 measured levels of 4d and 5d metals on a site (21 in Si or Ge), this method was 0.17 eV off on average, or 13% of the gap (32% at worst), and mostly too high, where guessing mid-gap is 25% off. Any that it didn't find in the gap (6) count as at its edge. That passed our mark. It gave no value for 2 more. The tests of the method as it's run here weren't blind: the calculation, and our rules for which values count, were refined after results on those cases had been seen, though nothing was fitted to them."}, "values": {"stable_charges": null, "transition_levels": null}}}, "explaining_quantities": {"about": "These are for the first supercell, and the charges that came out stable, except those whose energy is only an estimate. Each functional relaxes from the last one's structure, and stops once it's predicted to gain under 8 meV more (16 in r²SCAN, after its first step), so distances may be a few hundredths of an Å off its own minimum, or still the last one's. One k-point can split bonds that should be equal, by as much as 6% for a soft centre in a narrow gap, and so a splitting of that size doesn't show a real distortion. A guest's move off its site may be false too. Orbitals are Kohn–Sham ones at the supercell's one k-point, which misses the band edges, and count from that functional's own valence-band top with no correction for the cell's charge, so they aren't transition levels. The nearest atoms needn't all be bonded.", "host_band_edges_on_r²SCAN's_structure_with_the_mean_potentials_aligned": {"r²SCAN": {"valence_band_top_eV": 0.0, "conduction_band_bottom_eV": 8.68}, "HSE06": {"valence_band_top_eV": -1.09, "conduction_band_bottom_eV": 9.17}}, "r²SCAN": {"moments_and_shares": "within VASP's atomic spheres", "nearest_atoms_of_the_replaced_atom_Å": {"F": [2.29, 2.29, 2.29, 2.3, 2.3, 2.3, 2.3, 2.3, 2.5]}, "by_charge": {"+3": {"is_settled": false, "nearest_atoms_Å": {"F": [1.92, 1.95, 1.96, 1.99, 2.17, 2.21, 2.53, 2.84, 3.01]}, "guest_off_its_site_Å": 0.57, "largest_move_of_a_host_atom_Å": 2.05, "the_cell's_moment_μB": 1, "moment_on_the_guest_μB": 0.35, "highest_filled_orbital": {"eV": 0.15, "percent_on_the_guest": 0}, "lowest_empty_orbital": {"eV": 0.49}}, "+1": {"is_settled": false, "nearest_atoms_Å": {"F": [1.97, 1.98, 1.98, 2.0, 2.16, 2.57, 2.62, 2.67, 3.0]}, "guest_off_its_site_Å": 0.39, "largest_move_of_a_host_atom_Å": 0.31, "the_cell's_moment_μB": 1, "moment_on_the_guest_μB": 0.27, "highest_filled_orbital": {"eV": 0.17, "percent_on_the_guest": 4}, "lowest_empty_orbital": {"eV": 0.25, "percent_on_the_guest": 29}}, "0": {"is_settled": false, "nearest_atoms_Å": {"F": [2.08, 2.1, 2.11, 2.19, 2.21, 2.31, 2.6, 2.68, 3.06]}, "guest_off_its_site_Å": 0.38, "largest_move_of_a_host_atom_Å": 0.22, "the_cell's_moment_μB": 2, "moment_on_the_guest_μB": 0.95, "highest_filled_orbital": {"eV": 0.23, "percent_on_the_guest": 1}, "lowest_empty_orbital": {"eV": 1.03, "percent_on_the_guest": 52}}, "-1": {"is_settled": false, "nearest_atoms_Å": {"F": [2.14, 2.14, 2.15, 2.29, 2.55, 2.55, 2.64, 2.64, 3.03]}, "largest_move_of_a_host_atom_Å": 0.25, "the_cell's_moment_μB": 1, "moment_on_the_guest_μB": 0.65, "highest_filled_orbital": {"eV": 1.17, "percent_on_the_guest": 61}, "lowest_empty_orbital": {"eV": 2.11, "percent_on_the_guest": 67}}, "-2": {"is_settled": false, "no_atom_moved_in_this_functional": true, "nearest_atoms_Å": {"F": [2.41, 2.41, 2.46, 2.47, 2.47, 2.54, 2.54, 2.55, 2.85]}, "guest_off_its_site_Å": 0.1, "largest_move_of_a_host_atom_Å": 0.32, "the_cell's_moment_μB": 0, "highest_filled_orbital": {"eV": 3.3, "percent_on_the_guest": 89}, "lowest_empty_orbital": {"eV": 8.73, "percent_on_the_guest": 12}}, "-4": {"is_settled": false, "nearest_atoms_Å": {"F": [2.38, 2.46, 2.68, 2.9, 2.96, 3.0, 3.02], "Y": [2.87, 3.01]}, "guest_off_its_site_Å": 1.02, "largest_move_of_a_host_atom_Å": 1.6, "the_cell's_moment_μB": 0, "highest_filled_orbital": {"eV": 5.93, "percent_on_the_guest": 43}, "lowest_empty_orbital": {"eV": 8.66, "percent_on_the_guest": 7}}}}, "HSE06": {"moments_and_shares": "Hirshfeld's and Voronoi's, in our DFT code", "nearest_atoms_of_the_replaced_atom_Å": {"F": [2.29, 2.29, 2.29, 2.3, 2.3, 2.3, 2.3, 2.3, 2.51]}, "by_charge": {"+3": {"is_settled": false, "nearest_atoms_Å": {"F": [1.9, 1.91, 1.91, 1.95, 2.13, 2.17, 2.71, 2.86, 3.04]}, "guest_off_its_site_Å": 0.61, "largest_move_of_a_host_atom_Å": 1.96, "the_cell's_moment_μB": 1, "moment_on_the_guest_μB": 0.37, "highest_filled_orbital": {"eV": 0.19, "percent_on_the_guest": 0}, "lowest_empty_orbital": {"eV": 1.98}}, "+2": {"is_settled": false, "nearest_atoms_Å": {"F": [1.92, 1.92, 1.92, 1.94, 2.03, 2.63, 2.65, 2.68, 2.87]}, "guest_off_its_site_Å": 0.49, "largest_move_of_a_host_atom_Å": 0.4, "the_cell's_moment_μB": 2, "moment_on_the_guest_μB": 0.39, "highest_filled_orbital": {"eV": 0.21, "percent_on_the_guest": 0}, "lowest_empty_orbital": {"eV": 1.55, "percent_on_the_guest": 40}}, "+1": {"is_settled": false, "nearest_atoms_Å": {"F": [1.92, 1.93, 1.93, 1.94, 2.05, 2.58, 2.66, 2.69, 3.03]}, "guest_off_its_site_Å": 0.41, "largest_move_of_a_host_atom_Å": 0.35, "the_cell's_moment_μB": 1, "moment_on_the_guest_μB": 0.4, "highest_filled_orbital": {"eV": 0.22, "percent_on_the_guest": 0}, "lowest_empty_orbital": {"eV": 1.44, "percent_on_the_guest": 40}}, "0": {"is_settled": false, "nearest_atoms_Å": {"F": [2.03, 2.06, 2.07, 2.16, 2.18, 2.32, 2.65, 2.72, 3.09]}, "guest_off_its_site_Å": 0.41, "largest_move_of_a_host_atom_Å": 0.23, "the_cell's_moment_μB": 2, "moment_on_the_guest_μB": 1.04, "highest_filled_orbital": {"eV": 0.19, "percent_on_the_guest": 1}, "lowest_empty_orbital": {"eV": 2.64, "percent_on_the_guest": 54}}, "-1": {"is_settled": false, "nearest_atoms_Å": {"F": [2.13, 2.13, 2.14, 2.29, 2.57, 2.57, 2.64, 2.64, 3.04]}, "largest_move_of_a_host_atom_Å": 0.24, "the_cell's_moment_μB": 1, "moment_on_the_guest_μB": 0.7, "highest_filled_orbital": {"eV": 0.86, "percent_on_the_guest": 46}, "lowest_empty_orbital": {"eV": 3.76, "percent_on_the_guest": 69}}, "-2": {"is_settled": false, "nearest_atoms_Å": {"F": [2.42, 2.42, 2.46, 2.48, 2.48, 2.54, 2.54, 2.55, 2.85]}, "guest_off_its_site_Å": 0.09, "largest_move_of_a_host_atom_Å": 0.32, "the_cell's_moment_μB": 0, "highest_filled_orbital": {"eV": 3.04, "percent_on_the_guest": 84}, "lowest_empty_orbital": {"eV": 10.23, "percent_on_the_guest": 16}}, "-4": {"is_settled": false, "nearest_atoms_Å": {"F": [2.41, 2.47, 2.69, 2.89, 2.96, 3.0, 3.02], "Y": [2.88, 3.03]}, "guest_off_its_site_Å": 0.98, "largest_move_of_a_host_atom_Å": 1.59, "the_cell's_moment_μB": 0, "highest_filled_orbital": {"eV": 6.75, "percent_on_the_guest": 42}, "lowest_empty_orbital": {"eV": 10.1, "percent_on_the_guest": 13}}}}, "DD-RSH-CAM": {"moments_and_shares": "Hirshfeld's and Voronoi's, in our DFT code", "nearest_atoms_of_the_replaced_atom_Å": {"F": [2.27, 2.28, 2.29, 2.29, 2.29, 2.29, 2.31, 2.31, 2.55]}, "by_charge": {"+3": {"is_settled": false, "nearest_atoms_Å": {"F": [1.85, 1.87, 1.88, 1.9, 2.05, 2.14, 2.74, 2.91, 3.1]}, "guest_off_its_site_Å": 0.61, "largest_move_of_a_host_atom_Å": 2.03, "the_cell's_moment_μB": 1, "moment_on_the_guest_μB": 0.4, "highest_filled_orbital": {"eV": 0.21, "percent_on_the_guest": 0}, "lowest_empty_orbital": {"eV": 5.58, "percent_on_the_guest": 42}}, "+2": {"is_settled": false, "nearest_atoms_Å": {"F": [1.88, 1.89, 1.89, 1.9, 2.43, 2.73, 2.87, 2.9, 3.02]}, "guest_off_its_site_Å": 0.57, "largest_move_of_a_host_atom_Å": 0.75, "the_cell's_moment_μB": 2, "moment_on_the_guest_μB": 0.01, "highest_filled_orbital": {"eV": 0.21, "percent_on_the_guest": 1}, "lowest_empty_orbital": {"eV": 6.57, "percent_on_the_guest": 0}}, "0": {"is_settled": false, "nearest_atoms_Å": {"F": [2.0, 2.02, 2.02, 2.11, 2.14, 2.39, 2.68, 2.75, 3.12]}, "guest_off_its_site_Å": 0.41, "largest_move_of_a_host_atom_Å": 0.24, "the_cell's_moment_μB": 2, "moment_on_the_guest_μB": 1.21, "highest_filled_orbital": {"eV": 0.17, "percent_on_the_guest": 2}, "lowest_empty_orbital": {"eV": 6.23, "percent_on_the_guest": 62}}, "-1": {"is_settled": false, "nearest_atoms_Å": {"F": [2.12, 2.12, 2.12, 2.28, 2.59, 2.59, 2.65, 2.65, 3.04]}, "guest_off_its_site_Å": 0.48, "largest_move_of_a_host_atom_Å": 0.25, "the_cell's_moment_μB": 1, "moment_on_the_guest_μB": 0.8, "highest_filled_orbital": {"eV": 0.81, "percent_on_the_guest": 39}, "lowest_empty_orbital": {"eV": 8.0, "percent_on_the_guest": 78}}, "-2": {"is_settled": false, "nearest_atoms_Å": {"F": [2.44, 2.44, 2.47, 2.49, 2.49, 2.56, 2.55, 2.56, 2.89]}, "guest_off_its_site_Å": 0.09, "largest_move_of_a_host_atom_Å": 0.36, "the_cell's_moment_μB": 0, "highest_filled_orbital": {"eV": 3.14, "percent_on_the_guest": 85}, "lowest_empty_orbital": {"eV": 13.64, "percent_on_the_guest": 16}}, "-4": {"is_settled": false, "nearest_atoms_Å": {"F": [2.42, 2.49, 2.74, 2.92, 2.93, 2.98, 3.09], "Y": [2.93, 3.09]}, "guest_off_its_site_Å": 0.9, "largest_move_of_a_host_atom_Å": 1.6, "the_cell's_moment_μB": 0, "highest_filled_orbital": {"eV": 8.37, "percent_on_the_guest": 42}, "lowest_empty_orbital": {"eV": 13.41, "percent_on_the_guest": 15}}}}}, "structure": {"host": {"relaxed_in": "r²SCAN", "relaxed_by": "our DFT code", "cell": {"a": 6.373, "b": 6.861, "c": 4.377}, "sites": [["Y", "4c", 0.1311, 0.25, 0.0619], ["F", "4c", 0.4773, 0.25, 0.9116], ["F", "8d", 0.1653, 0.5632, 0.8795]], "starting_structure": "a measured one from the Crystallography Open Database"}, "defect_in_r²SCAN": {"supercell_vectors_Å": [[6.373, -6.861, 4.377], [-6.373, -6.861, -4.377], [6.373, 0.0, -8.753]], "the_16_nearest_atoms_from_the_guest_by_charge_Å": {"+3, not settled": [["F", 0.01, -1.89, -0.38], ["F", 0.14, 1.9, 0.41], ["F", -1.06, 0.44, -1.58], ["F", 0.91, -0.61, 1.66], ["F", 2.13, 0.39, -0.19], ["F", -1.94, -0.84, 0.63], ["F", -0.85, 1.09, 2.12], ["F", 1.06, -0.91, -2.48], ["F", -2.43, 1.71, 0.5], ["F", 1.06, 1.63, -2.45], ["F", -1.48, 0.12, 3.12], ["F", -0.92, -3.05, 1.86], ["Y", -1.96, -3.18, -0.16], ["Y", 3.09, 0.31, 2.1], ["F", 2.23, -2.99, 0.48], ["Y", 3.0, 0.37, -2.38]], "+1, not settled": [["F", -0.96, -0.39, -1.67], ["F", 0.97, 0.83, 1.51], ["F", 1.88, -0.38, -0.5], ["F", -1.74, 0.88, 0.47], ["F", 0.16, 2.07, -0.58], ["F", 0.12, -2.5, -0.56], ["F", 1.25, -1.63, 1.63], ["F", -2.04, -1.64, 0.52], ["F", -1.24, -0.33, 2.71], ["F", 1.12, 0.99, -2.77], ["F", 1.16, -1.58, -2.83], ["Y", 3.06, -0.34, 1.94], ["Y", -1.8, 3.23, -0.31], ["F", -0.8, 3.18, 1.73], ["Y", -3.28, -0.35, 1.85], ["F", -3.04, 1.82, -1.62]], "0, not settled": [["F", 0.13, 2.02, -0.48], ["F", -1.07, -0.21, -1.8], ["F", 2.06, -0.22, -0.38], ["F", -1.88, 1.0, 0.5], ["F", 1.09, 1.01, 1.63], ["F", 0.07, -2.26, -0.45], ["F", 1.22, -1.51, 1.73], ["F", -2.13, -1.53, 0.57], ["F", -1.25, -0.22, 2.79], ["F", 1.14, 1.1, -2.67], ["F", 1.16, -1.46, -2.7], ["Y", 3.01, -0.22, 1.98], ["Y", -1.83, 3.26, -0.23], ["Y", -3.26, -0.22, 1.92], ["F", -0.83, 3.25, 1.82], ["Y", 3.05, -0.19, -2.48]], "-1, not settled": [["F", 0.05, 2.11, -0.31], ["F", 0.05, -2.11, -0.31], ["F", -1.2, 0.0, -1.78], ["F", 2.29, 0.0, -0.19], ["F", 1.18, 1.3, 1.85], ["F", 1.18, -1.3, 1.85], ["F", -2.18, 1.33, 0.67], ["F", -2.18, -1.33, 0.67], ["F", 1.13, 1.27, -2.51], ["F", 1.13, -1.27, -2.51], ["F", -1.28, 0.0, 2.92], ["Y", 2.98, 0.0, 2.06], ["Y", 3.04, 0.0, -2.3], ["Y", -1.87, 3.38, -0.09], ["Y", -1.87, -3.38, -0.09], ["Y", -3.28, 0.0, 2.05]], "-2, not settled": [["F", 0.2, 2.29, -0.69], ["F", 0.2, -2.3, -0.7], ["F", -1.06, 0.0, -2.22], ["F", 1.36, 1.35, 1.56], ["F", 1.36, -1.35, 1.56], ["F", -2.1, -1.38, 0.36], ["F", -2.1, 1.37, 0.36], ["F", 2.5, 0.0, -0.51], ["F", -1.15, 0.0, 2.6], ["F", 1.29, 1.29, -2.88], ["F", 1.29, -1.29, -2.88], ["Y", 3.12, 0.0, 1.69], ["Y", -3.16, 0.0, 1.72], ["Y", -1.69, 3.39, -0.43], ["Y", -1.69, -3.39, -0.43], ["F", -0.74, 3.45, 1.67]], "-4, not settled": [["F", 0.16, 0.61, -2.29], ["F", 1.35, -2.01, -0.44], ["F", -1.42, 2.14, 0.76], ["Y", -2.25, 0.33, 1.74], ["F", -0.39, 0.3, 2.85], ["F", 1.09, 2.71, -0.51], ["F", -2.14, -1.86, 0.99], ["Y", -0.71, -2.9, -0.32], ["F", 2.28, -0.91, 1.76], ["Y", -2.09, 0.38, -2.29], ["F", -2.15, -1.83, -1.71], ["F", 2.27, 1.73, 1.69], ["F", -3.39, 0.4, -0.44], ["F", 3.43, 0.43, -0.35], ["F", 0.18, -3.02, 1.82], ["F", -2.02, 2.58, -1.68]]}}}, "notes": {"on all the methods": ["Charges from +4 to −4 were calculated, in a supercell of 96 atoms whose images lie 10.3 Å apart. There, at one mean-value k-point, away from Γ, VASP relaxed 94 defect structures with PBEsol, and then, with r²SCAN, the best at each charge that the defect held. A relaxation stops, often at its first step in the second functional, once it is predicted to gain under 4 meV more in the first or 8 meV in the second (16 after its first step), and that gain is counted. One that runs out of steps may have up to 50 meV left. The size correction (after Kumagai and Oba) uses a static permittivity of 9.2 to 14.2 by axis.", "Only the nearest neighbours are listed, so longer bonds may be left out.", "Every value leaves out spin–orbit coupling, which in r²SCAN hardly changes the host's gap.", "The host was relaxed with its symmetry kept. On a coarser k-mesh that both codes took, VASP's gap with the supercell's PAW files differs from our DFT code's in HSE06 by −0.010 eV (−0.1%), and in DD-RSH-CAM by −0.026 eV (−0.2%).", "DD-RSH-CAM's share of exact exchange comes from the electronic permittivity in r²SCAN, and wasn't made self-consistent. Fitted to the screening in the random-phase approximation on r²SCAN's bands, its inverse range is 1.52 Å⁻¹.", "The search can miss a lower structure. In the quickest 59 settled defects of a random sample, twelve further random starting structures at each charge that they held lowered the least energy at some Fermi level by over 0.1 eV in 8, in r²SCAN's first supercell, and by up to 1.3 eV (26% of that gap). This record's search had no such random structures.", "To scale any error here, 0.1 eV is 0.98% of this crystal's gap in HSE06. The tests and other runs of ours that the methods' notes cite mostly used earlier builds of the programs."], "on r²SCAN": ["The band edges are HSE06's, by our DFT code, 10.3 eV apart, with the top placed by VASP. Aligned by the mean electrostatic potential, HSE06's valence-band top lies 1.09 eV below r²SCAN's, and its conduction-band bottom 0.48 eV above r²SCAN's, whose gap is 8.68 eV with the supercell's settings. Unless it is said below, a deep level stays put while those edges move, so its depth changes by that edge's shift.", "The defect's levels aren't settled, since at a charge of +4 and 0 a run didn't finish or didn't settle.", "The study goes on without counting those runs of the defect, so none of the numbers below is settled. That leaves no calculated state at a charge of +4, though one there may be stable. It may lie far lower, so any formation energy below may be far too high, and any charge beyond those that were calculated is a guess. As the Fermi level rises through the gap, the defect's charge goes from +3 to +1, then 0, then −1, then −2, then −4. (+3/+1) lies 0.33 eV above the valence-band top and 9.92 eV below the conduction-band bottom. It takes more than one electron at once (negative U), and there the charge −3 lies 0.73 eV higher.", "At a charge of −2, it has 9 F at 2.41 to 2.85 Å, where Y had 9 F at 2.29 to 2.50 Å. At a charge of −1, with one unpaired electron and 65% of the atoms' spin on one Ag, it has 6 F at 2.14 to 2.55 Å, where Y had 9 F at 2.29 to 2.50 Å (of which 3 F are now 2.64 to 3.19 Å away), and lies 0.5 Å off the site. At a charge of 0, with two unpaired electrons and 48% of the atoms' spin on one Ag, it has 6 F at 2.08 to 2.31 Å, where Y had 9 F at 2.29 to 2.50 Å (of which 3 F are now 2.60 to 3.06 Å away), and lies 0.4 Å off the site. At a charge of −4, it has 4 F at 2.38 to 2.90 Å and 1 Y at 2.87 Å, where Y had 9 F at 2.29 to 2.50 Å (of which 5 F are now 2.96 to 3.47 Å away), and lies 1.0 Å off the site, and one F atom has moved 1.6 Å away from the defect's site. At a charge of +1, with one unpaired electron and 45% of the atoms' spin on one Ag and one F, it has 5 F at 1.97 to 2.16 Å, where Y had 9 F at 2.29 to 2.50 Å (of which 4 F are now 2.57 to 3.00 Å away), and lies 0.4 Å off the site.", "Formation energy, not settled: −2.10 eV with the Fermi level in mid-gap (0.14 eV at the valence-band top and −13.69 eV at the conduction-band bottom), under the conditions of growth that favour the defect most, with chemical potentials, counted from the elements at 0 K, of −1.83 eV for Ag and −14.70 eV for Y, in equilibrium with F₂ gas at 1000 K and 1 bar and solid AgF₂ from the Materials Project. Where the energy is below zero, the defect would form until it had moved the Fermi level.", "At a charge of −1 the defect can capture an electron from the conduction-band bottom, which frees 6.22 eV. Its luminescence isn't settled, since its levels aren't, so these numbers are only for information. The atoms then move, by 4.4 amu^½ Å in mass-weighted distance, and give 1.70 eV to phonons, so the emission peaks at 4.51 eV. Of that relaxation, 0.53 eV is the correction for the cell's size, mostly for the ions' polarisation beyond it. The motion and its forces are only those within the cell. By the forces that set off that motion, the phonons' mean energy is 53 meV, and so the Huang–Rhys factor is 32. That makes the band 0.71 eV wide at half its height in the cold, and 0.80 eV at 300 K. The two states' parabolas cross 3.0 eV up, which is the classical barrier to capture without light. Any error in HSE06's gap passes into these energies.", "At a charge of +2 and 0 at least one starting structure didn't settle, or moved atoms too far out for this cell, and is left out. Where Ag has a partly filled d or f shell, its levels are less sure, since r²SCAN misplaces such a shell.", "The chemical potentials rest on energies at 0 K in r²SCAN, by our DFT code, of the elements, the host and any competing phases, each relaxed within its symmetry and searched for lower magnetic states in small cells. Those phases were picked from lists of known and predicted crystals by earlier calculations and learned potentials' estimates, so one may have been missed. Unmeasured cells that seem to be only the host with a little of the guest weren't counted."], "on HSE06": ["The defect's levels aren't settled, since at a charge of +4 and 0 a run didn't finish or didn't settle. The study goes on without counting those runs of the defect, so none of the numbers below is settled. That leaves no calculated state at a charge of +4, though one there may be stable. It may lie far lower, so any formation energy below may be far too high, and any charge beyond those that were calculated is a guess.", "Our DFT code then relaxed the perfect cell and eleven of the defect's structures in HSE06, on the same lattice. The perfect cell's atoms moved by up to 0.01 Å, which gained 0.02 eV, and the defect's structures were given the same moves beforehand. The valence-band top and the gap of 10.23 eV are HSE06's by our DFT code for the crystal's own cell, whose atoms were relaxed likewise, but on a k-mesh and with its symmetry kept. That narrowed the gap by 0.03 eV.", "At each structure's end our DFT code searched for a lower electronic state, with the net spin free. The atoms were held in that search, so it can miss a state that is lower only once they have moved. For the states that count it found none more than 0.03 eV lower.", "At a charge of +2 the defect was also relaxed from the structure and spin that it has in DD-RSH-CAM, which gave no clearly lower state that it holds tightly.", "It takes more than one electron at once (negative U), and there the charge −3 lies 0.66 eV higher.", "At a charge of −2, it has 9 F at 2.42 to 2.85 Å, where Y had 9 F at 2.29 to 2.51 Å. At a charge of −1, with one unpaired electron and 70% of the atoms' spin on one Ag, it has 6 F at 2.13 to 2.57 Å, where Y had 9 F at 2.29 to 2.51 Å (of which 3 F are now 2.64 to 3.20 Å away), and lies 0.5 Å off the site. At a charge of 0, with two unpaired electrons and 52% of the atoms' spin on one Ag, it has 6 F at 2.03 to 2.32 Å, where Y had 9 F at 2.29 to 2.51 Å (of which 3 F are now 2.65 to 3.09 Å away), and lies 0.4 Å off the site. At a charge of −4, it has 4 F at 2.41 to 2.89 Å and 1 Y at 2.88 Å, where Y had 9 F at 2.29 to 2.51 Å (of which 5 F are now 2.96 to 3.44 Å away), and lies 1.0 Å off the site, and one F atom has moved 1.6 Å away from the defect's site. At a charge of +1, with one unpaired electron and 69% of the atoms' spin on one Ag and one F, it has 5 F at 1.92 to 2.05 Å, where Y had 9 F at 2.29 to 2.51 Å (of which 4 F are now 2.58 to 3.03 Å away), and lies 0.4 Å off the site.", "The defect's own relaxation in HSE06 gained 0.48 eV at +3, 0.64 eV at +2, 0.19 eV at +1, 0.04 eV at 0, 0.01 eV at −1, 0.01 eV at −2, 0.06 eV at −3 and 0.03 eV at −4.", "At a charge of −1 the defect can capture an electron from the conduction-band bottom, which frees 6.44 eV. Its luminescence isn't settled, since its levels aren't, so these numbers are only for information. The atoms then move, by 4.4 amu^½ Å in mass-weighted distance, and give 1.75 eV to phonons, so the emission peaks at 4.69 eV. Of that relaxation, 0.53 eV is the correction for the cell's size, mostly for the ions' polarisation beyond it. The motion and its forces are only those within the cell. By the forces that set off that motion, the phonons' mean energy is 53 meV, and so the Huang–Rhys factor is 33. That makes the band 0.72 eV wide at half its height in the cold, and 0.82 eV at 300 K. The two states' parabolas cross 3.1 eV up, which is the classical barrier to capture without light. Any error in HSE06's gap passes into these energies.", "At a charge of +2 and 0 at least one starting structure didn't settle, or moved atoms too far out for this cell, and is left out. Where Ag has a partly filled d or f shell, its levels are less sure, since its starting structures and spins come from semilocal functionals, and a hybrid too can misplace such a shell."], "on DD-RSH-CAM": ["The defect's levels aren't settled, since at a charge of +4 and 0 a run didn't finish or didn't settle. The study goes on without counting those runs of the defect, so none of the numbers below is settled. That leaves no calculated state at a charge of +4, though one there may be stable. It may lie far lower, so any formation energy below may be far too high, and any charge beyond those that were calculated is a guess.", "Our DFT code then relaxed the perfect cell and eleven of the defect's structures in DD-RSH-CAM, on the same lattice. The perfect cell's atoms moved by up to 0.03 Å, which gained 0.12 eV, and the defect's structures were given the same moves beforehand. The valence-band top and the gap of 13.52 eV are DD-RSH-CAM's by our DFT code for the crystal's own cell, whose atoms were relaxed likewise, but on a k-mesh and with its symmetry kept. That narrowed the gap by 0.08 eV. DD-RSH-CAM's share of exact exchange falls from 100% at short range to 39% at long range, which is the inverse of the crystal's electronic permittivity, and is half way between at 0.3 Å.", "At each structure's end our DFT code searched for a lower electronic state, with the net spin free. The atoms were held in that search, so it can miss a state that is lower only once they have moved. For the states that count it found none more than 0.03 eV lower.", "At a charge of +2 the defect was also relaxed from the structure and spin that it has in HSE06, which gave no clearly lower state that it holds tightly.", "As the Fermi level rises through the gap, the defect's charge goes from +3 to +2, then 0, then −1, then −2, then −4. (+3/+2) lies 2.20 eV above the valence-band top and 11.32 eV below the conduction-band bottom. (+2/0) lies 2.82 eV above the valence-band top and 10.70 eV below the conduction-band bottom. It takes more than one electron at once (negative U), and there the charge −3 lies 0.62 eV higher.", "That puts (+3/+1) 9.92 eV, (+1/0) 9.23 eV, (0/−1) 7.97 eV, (−1/−2) 6.22 eV and (−2/−4) 0.67 eV below HSE06's conduction-band bottom.", "At a charge of −2, it has 9 F at 2.44 to 2.89 Å, where Y had 9 F at 2.27 to 2.55 Å. At a charge of −1, with one unpaired electron and 80% of the atoms' spin on one Ag, it has 6 F at 2.12 to 2.59 Å, where Y had 9 F at 2.27 to 2.55 Å (of which 3 F are now 2.65 to 3.26 Å away), and lies 0.5 Å off the site. At a charge of 0, with two unpaired electrons and 60% of the atoms' spin on one Ag, it has 6 F at 2.00 to 2.39 Å, where Y had 9 F at 2.27 to 2.55 Å (of which 3 F are now 2.68 to 3.12 Å away), and lies 0.4 Å off the site. At a charge of −4, it has 5 F at 2.42 to 2.93 Å and 1 Y at 2.93 Å, where Y had 9 F at 2.27 to 2.55 Å (of which 4 F are now 2.98 to 3.41 Å away), and lies 0.9 Å off the site, and one F atom has moved 1.6 Å away from the defect's site. At a charge of +2, with two unpaired electrons and 93% of the atoms' spin on three F, it has 5 F at 1.88 to 2.43 Å, where Y had 9 F at 2.27 to 2.55 Å (of which 4 F are now 2.73 to 3.10 Å away), and lies 0.6 Å off the site, and one F atom has moved 0.8 Å away from the defect's site.", "The defect's own relaxation in DD-RSH-CAM gained 1.07 eV at +3, 2.14 eV at +2, 0.65 eV at +1, 0.17 eV at 0, 0.03 eV at −1, 0.04 eV at −2, 0.13 eV at −3 and 0.19 eV at −4.", "At a charge of −1 the defect can capture an electron from the conduction-band bottom, which frees 7.60 eV. Its luminescence isn't settled, since its levels aren't, so these numbers are only for information. The atoms then move, by 4.6 amu^½ Å in mass-weighted distance, and give 2.07 eV to phonons, so the emission peaks at 5.53 eV. Of that relaxation, 0.57 eV is the correction for the cell's size, mostly for the ions' polarisation beyond it. The motion and its forces are only those within the cell. By the forces that set off that motion, the phonons' mean energy is 54 meV, and so the Huang–Rhys factor is 38. That makes the band 0.79 eV wide at half its height in the cold, and 0.89 eV at 300 K. The two states' parabolas cross 3.7 eV up, which is the classical barrier to capture without light. Any error in DD-RSH-CAM's gap passes into these energies.", "At a charge of +2 and 0 at least one starting structure didn't settle, or moved atoms too far out for this cell, and is left out. Where Ag has a partly filled d or f shell, its levels are less sure, since its starting structures and spins come from semilocal functionals, and a hybrid too can misplace such a shell."]}, "run_times": ["HSE06 single point, with a search for lower states, in our DFT code (96 atoms): 589 s on 8 vCPUs (AMD EPYC).", "HSE06 relaxation, with a search for lower states, in our DFT code (96 atoms): 277 s on 8 vCPUs (AMD EPYC).", "HSE06 band edges of the host in our DFT code (16 atoms): 16 s on 16 vCPUs (AMD EPYC).", "HSE06 relaxation of the host's own cell in our DFT code (16 atoms): 85 s on 8 vCPUs (AMD EPYC).", "HSE06 band edges of the host in our DFT code (16 atoms): 59 s on 8 vCPUs (AMD EPYC).", "HSE06 relaxation, with a search for lower states, in our DFT code, 3 runs (96 atoms): 30 to 67 s each on one H200.", "HSE06 relaxation, with a search for lower states, in our DFT code, 8 runs (96 atoms): 19 to 56 s each on one H100.", "DD-RSH-CAM single point, with a search for lower states, in our DFT code (96 atoms): 983 s on 8 vCPUs (AMD EPYC).", "DD-RSH-CAM relaxation, with a search for lower states, in our DFT code (96 atoms): 832 s on 8 vCPUs (AMD EPYC).", "DD-RSH-CAM band edges of the host in our DFT code (16 atoms): 34 s on 16 vCPUs (AMD EPYC).", "DD-RSH-CAM relaxation of the host's own cell in our DFT code (16 atoms): 115 s on 8 vCPUs (AMD EPYC).", "DD-RSH-CAM band edges of the host in our DFT code (16 atoms): 91 s on 8 vCPUs (AMD EPYC).", "DD-RSH-CAM relaxation, with a search for lower states, in our DFT code, 6 runs (96 atoms): 37 to 113 s each on one H200.", "DD-RSH-CAM relaxation, with a search for lower states, in our DFT code, 6 runs (96 atoms): 33 to 219 s each on one H100.", "HSE06 single point, with a search for lower states, in our DFT code (96 atoms): 11 s on one H200.", "DD-RSH-CAM single point, with a search for lower states, in our DFT code (96 atoms): 19 s on one H100."]}